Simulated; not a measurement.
{"formula": "KBiP4O12", "space_group": "P2_1", "property": "refractive index and optical absorption", "method": {"name": "r²SCAN by independent particles, moved to HSE06's gap, without excitons, local fields, phonons or spin–orbit coupling", "program": "dft", "known_error": "In our tests on 54 crystals with direct gaps over 1.2 eV, it missed the refractive index measured below the gap by 3% on average, while Abbe numbers were about a quarter too high, and absorption near the edge was often only half the measured."}, "notes": ["If p, d or f levels of Bi form a band edge, spin–orbit coupling mixes them, which can brighten a weak or forbidden transition, though not one that parity forbids, and can shrink the spread between polarisations.", "The onsets share the error of HSE06's gap. In our tests on 56 compounds of Tl, Pb or Bi, HSE06 without spin–orbit coupling missed the measured gap by 0.5 eV on average, and was usually too wide.", "Coordinates of k are in the reciprocal axes of the conventional cell.", "The remaining notes are on the crystal's structure and ground state.", "With spin–orbit coupling a gap in r²SCAN is usually too narrow, so it needn't be nearer the real one than the gap without."], "caution": "Some of these results are doubtful; see the notes after them.", "structure": {"cell": {"a": 7.272, "b": 8.462, "c": 7.969, "beta": 91.81}, "sites": [["K", "2a", 0.2334, 0.0031, 0.2801], ["Bi", "2a", 0.2634, 0.3167, 0.7573], ["P", "2a", 0.0653, 0.9461, 0.9012], ["P", "2a", 0.1177, 0.5767, 0.4003], ["P", "2a", 0.4015, 0.7458, 0.899], ["P", "2a", 0.4987, 0.4718, 0.3775], ["O", "2a", 0.034, 0.7313, 0.3503], ["O", "2a", 0.0396, 0.4402, 0.2777], ["O", "2a", 0.0681, 0.4162, 0.9644], ["O", "2a", 0.1042, 0.5219, 0.5763], ["O", "2a", 0.1828, 0.0891, 0.9281], ["O", "2a", 0.189, 0.7923, 0.8768], ["O", "2a", 0.3272, 0.5862, 0.3482], ["O", "2a", 0.3312, 0.0712, 0.6129], ["O", "2a", 0.4243, 0.5887, 0.8198], ["O", "2a", 0.4604, 0.7718, 0.0784], ["O", "2a", 0.4708, 0.3645, 0.5227], ["O", "2a", 0.4886, 0.3765, 0.2049]], "relaxed_in": "r²SCAN", "starting_structure": "a calculated one from the Materials Cloud three-dimensional crystals database, as copied in the data set Massive Atomic Diversity"}, "values": {"refractive_index_at_long_wavelengths": 1.68, "electronic_permittivity": 2.81, "refractive_index_at_589_nm": 1.69, "birefringence_at_long_wavelengths": 0.006, "birefringence_at_589_nm": 0.007, "abbe_number": 54, "onset_of_direct_absorption_at_1_per_μm_eV": 6.65, "onset_above_band_gap_eV": 0.03, "onset_of_direct_absorption_at_10_per_μm_eV": 6.73, "direct_absorption_at_589_nm_per_μm": 0, "efficiency_of_an_ideal_solar_cell_0.5_μm_thick_by_direct_absorption_percent": 0.0}, "ground_state": {"method": "r²SCAN", "program": "dft", "energy_above_hull_meV_per_atom": 0, "magnetic_order": "none"}, "notes_on_the_results": {"notes": ["Every transition is moved up by 0.93 eV, which makes the least direct gap 6.65 eV, as in HSE06. The band gap in HSE06 is 6.63 eV, and without phonons nothing is absorbed between the two.", "The transition across r²SCAN's least direct gap, at a point near k = (0.2, 0, 0.26), is weak: its Kane energy 2|p|²/m is 0.93 eV, as a mean over polarisations. The first transition at that point whose mean Kane energy is 1 eV or more lies 0.63 eV higher. But absorption is strong just above that gap, so the transition across the least direct gap doesn't describe the edge.", "Some polarisation reaches 1 per μm at 6.65 eV, and at 6.80 eV all of them do, a spread of 0.14 eV. The first polarisation lies at 10° from c and the last nearly perpendicular to the bc plane, 85° apart.", "Up to 14 eV, the mean ε₂, smoothed by 0.1 eV, has peaks of 2.8 at 7.6 eV and 3.1 at 11.4 eV.", "Spin–orbit coupling, which is left out, narrows the least direct gap by 1.33 eV, and may move the onsets by as much.", "The remaining notes are on the crystal's structure and ground state.", "Without spin–orbit coupling, a wide gap in r²SCAN of an oxide of Bi is typically within about 10% of the measured edge of absorption."]}, "run_times": {"this_property": ["HSE06 single point with band energies (36 atoms, 16 k-points, bands at 7 k-points): 52 s on 16 vCPUs (AMD EPYC).", "r²SCAN single point with independent-particle optics (36 atoms, 36 k-points, 229 bands, k·p interpolation between the k-points): 55 s on 16 vCPUs (AMD EPYC).", "r²SCAN single point with independent-particle optics (36 atoms, 36 k-points, 1 k-point for the optics, 73 empty bands): 24 s on 16 vCPUs (AMD EPYC).", "Together these used 35 vCPU-minutes."]}}